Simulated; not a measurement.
{"reaction": "[Sc(SMe)3]2 → 2 Sc(SMe)3", "what": "Splitting the dimer of tris(methanethiolato)scandium, in the gas", "ligands": {"SMe": "methanethiolato"}, "about": "Each species is calculated as one uncharged molecule in vacuum, in its lowest form found, whatever its form in a real solid, liquid or vapour. Molecules are chosen to fill series, and some have never been made.", "series": ["Splitting the dimer of M(SMe)3, in the gas", "Splitting the dimer of ScZ3, in the gas"], "method": {"program": "The DFT code, in Gaussian basis sets, with all electrons and scalar relativity (X2C).", "structures": "Shapes, conformers and spins were searched with the learned potential OrbMol-v2. The lowest few of each spin were then relaxed in PBE0-D3(BJ), which also gave the harmonic vibrations. That used x2c-TZVPPall on C and H, and the energies' basis on other atoms.", "energies": "Single points on those structures, each with a search for lower electronic states, in x2c-TZVPPall (quadruple zeta from K on) with added diffuse functions, and with no counterpoise correction. Open shells are unrestricted, and so is a singlet where that lowers it. Each species has the spin that is lowest in ωB97M-V, which is the main method. ωB97M(2) is a double hybrid.", "CCSD(T)": "On restricted Hartree–Fock orbitals, in x2c-TZVPPall, plus MP2's change on going to x2c-QZVPPall with added diffuse functions. Hf to Hg instead have cc-pwCVTZ-PP and cc-pwCVQZ-PP, with core potentials. The valence is correlated, with any shells just under it, and the rest is frozen. It isn't extrapolated to a complete basis.", "thermal_terms": "An ideal gas at 1 bar, of rigid rotors with PBE0-D3(BJ)'s unscaled harmonic vibrations. The entropy of modes under about 100 cm⁻¹ is damped by Grimme's formula. Only one conformer counts, so entropies and free energies of floppy molecules are rough. All the methods share these terms, and the spin–orbit shift.", "charges_and_bond_orders": "Intrinsic charges and spin populations come from the DFT code's own form of intrinsic atomic orbitals, and bond orders are Wiberg–Mayer indices in similar orbitals.", "spin_orbit_coupling": "Only degenerate radicals' first-order lowering is counted, from their PBE0 orbitals, or for a free atom from the DFT code's built-in PBE atom."}, "check_against_measurements": "This reaction counts as unchecked, as the check had too few cases like it. On 20 measured enthalpies of splitting dimers (halides of Li, Na, K, Al, Ga, In, Sn and Fe, and Al2Me6), ωB97M-V is off by a mean of 5 kJ/mol (3.1%), and passes the marks that were set beforehand.", "check_of_the_search": "Of 139 random reactions that were searched again, with 2.5 times the effort and other random starts, 0 of 263 species and 2 of 32 saddles came out over 4 kJ/mol lower. The largest fall in a barrier was 41 kJ/mol (13%). The reaction enthalpies moved by a mean of 0.1 kJ/mol (0.04%). That leaves out 1 whose repeat hadn't ended.", "products_less_reactants": {"enthalpy_at_298_K_kJ_per_mol": {"ωB97M-V": 267.7, "PBE0-D3(BJ)": 285.5, "r²SCAN-D4": 262.9, "ωB97M(2)": 285.1, "CCSD(T)": 282.0}, "agreement": "The 5 values agree on its sign. They span 23 kJ/mol, or 8% of ωB97M-V's.", "its_parts_kJ_per_mol": {"ωB97M-V electronic energy": 275.7, "spin–orbit shift": 0.0, "PBE0-D3(BJ) zero-point energy": -10.0, "heating to 298 K": 2.1}, "PBE0-D3(BJ)_entropy_at_298_K_J_per_mol_K": 250, "ωB97M-V_Gibbs_energy_at_1_bar_kJ_per_mol": {"298 K": 193, "500 K": 145, "700 K": 98}, "D3(BJ)_dispersion's_part_of_PBE0's_value_kJ_per_mol": 46.6}, "ceilings_on_the_rate": {"method": "A rough ceiling, as no path was searched: the equilibrium constant, times the rate at which the two products would rejoin if every collision of hard spheres 5 Å across did so, and at most kT/h. A barrier to rejoining, a change of spin or the need to line up makes the real rate lower, perhaps by powers of ten. It's the forward rate alone, in the high-pressure limit, so a small molecule at a reactor's pressure can be far slower, and a surface far faster. The rates aren't checked against measurements, and an error of 10 kJ/mol changes one 8-fold at 300 °C. The methods share their entropies, whose error can be tenfold too, and isn't in the spread.", "200 °C": {"log10_of_the_rate_per_s": {"ωB97M-V": -7.4, "PBE0-D3(BJ)": -9.3, "r²SCAN-D4": -6.8, "ωB97M(2)": -9.3, "CCSD(T)": -8.9}, "spread_across_methods_in_powers_of_ten": 2.5, "in_ωB97M-V": {"set_by": "the products' parting", "ΔH_kJ_per_mol": 265, "log10_of_the_prefactor_of_exp(−ΔH/RT)_per_s": 21.9}}, "300 °C": {"log10_of_the_rate_per_s": {"ωB97M-V": -2.4, "PBE0-D3(BJ)": -4.0, "r²SCAN-D4": -1.9, "ωB97M(2)": -3.9, "CCSD(T)": -3.7}, "spread_across_methods_in_powers_of_ten": 2.1, "in_ωB97M-V": {"set_by": "the products' parting", "ΔH_kJ_per_mol": 264, "log10_of_the_prefactor_of_exp(−ΔH/RT)_per_s": 21.7}}, "400 °C": {"log10_of_the_rate_per_s": {"ωB97M-V": 1.1, "PBE0-D3(BJ)": -0.3, "r²SCAN-D4": 1.5, "ωB97M(2)": -0.2, "CCSD(T)": 0.0}, "spread_across_methods_in_powers_of_ten": 1.8, "in_ωB97M-V": {"set_by": "the products' parting", "ΔH_kJ_per_mol": 262, "log10_of_the_prefactor_of_exp(−ΔH/RT)_per_s": 21.5}}}, "species": [{"species": "[Sc(SMe)3]2", "name": "tris(methanethiolato)scandium dimer", "formula": "C6H18S6Sc2", "spin": "singlet", "starts_relaxed": {"by the learned potential": 88, "by DFT, until clearly higher": 4}, "in_PBE0-D3(BJ)": {"bonds_to_the_centre": [{"ligand": "SMe", "count": 2, "binds": "bridging", "distances_Å": {"Sc–S": [2.588, 2.606]}, "sum_of_those_bonds'_orders": 1.05, "ligand's_intrinsic_charge_e": -0.33}, {"ligand": "SMe", "count": 2, "distances_Å": {"Sc–S": 2.366}, "bond_order": 0.92, "relaxed_force_constant_N_per_m": 183, "ligand's_intrinsic_charge_e": -0.35}, {"ligand": "SMe", "count": 2, "binds": "bridging", "distances_Å": {"Sc–S": [2.576, 2.633]}, "sum_of_those_bonds'_orders": 1.03, "ligand's_intrinsic_charge_e": -0.33}], "angles_degrees": {"S–Sc–S": [71, 72, 112, 123, 124, 125]}, "distance_between_the_centres_Å": 2.908, "bond_order_between_the_centres": 0.09, "centre's_charge_e": {"intrinsic": 1.02, "Bader": 1.84}, "dipole_moment_D": 0.01, "highest_filled_level_eV": -6.71, "orbital_gap_eV": 4.44, "zero_point_energy_kJ_per_mol": 620.3, "entropy_at_298_K_J_per_mol_K": 718, "strongest_harmonic_infrared_bands_[cm⁻¹,km/mol]": [[324, 179], [426, 364], [2891, 91], [3064, 110], [3098, 42]], "atoms_Å": "Sc 0.000 0.000 0.000; C -3.543 0.635 -1.267; S -1.846 1.275 -1.327; H -3.987 0.921 -0.314; H -3.558 -0.448 -1.373; H -4.109 1.094 -2.075; C 1.507 0.461 -5.054; S -0.280 0.191 -5.264; H 1.836 0.514 -3.995; H 2.070 -0.354 -5.507; H 1.798 1.410 -5.499; C 3.383 -0.530 -1.641; S 1.688 -1.171 -1.574; H 3.405 0.543 -1.460; H 3.801 -0.747 -2.623; H 3.971 -1.046 -0.884; Sc -0.158 0.104 -2.902; C -1.666 -0.361 2.152; S 0.121 -0.088 2.362; H -2.230 0.450 2.608; H -1.995 -0.411 1.094; H -1.954 -1.313 2.595; C -0.670 -3.419 -1.630; S -1.308 -1.725 -1.498; H -1.081 -3.869 -2.533; H 0.416 -3.426 -1.676; H -1.008 -3.982 -0.762; C 0.511 3.521 -1.267; S 1.150 1.829 -1.404; H 0.853 3.943 -0.324; H -0.576 3.533 -1.303; H 0.915 4.106 -2.091"}}, {"species": "Sc(SMe)3", "name": "tris(methanethiolato)scandium", "formula": "C3H9S3Sc", "spin": "singlet", "starts_relaxed": {"by the learned potential": 32, "by DFT, until clearly higher": 3}, "in_PBE0-D3(BJ)": {"bonds_to_the_centre": [{"ligand": "SMe", "count": 2, "distances_Å": {"Sc–S": 2.363}, "bond_order": 0.98, "relaxed_force_constant_N_per_m": 181, "ligand's_intrinsic_charge_e": -0.37}, {"ligand": "SMe", "count": 1, "distances_Å": {"Sc–S": 2.393}, "bond_order": 0.93, "relaxed_force_constant_N_per_m": 162, "ligand's_intrinsic_charge_e": -0.41}], "angles_degrees": {"S–Sc–S": [117, 120, 122]}, "centre's_charge_e": {"intrinsic": 1.14, "Bader": 1.84}, "dipole_moment_D": 1.82, "highest_filled_level_eV": -6.93, "orbital_gap_eV": 4.89, "zero_point_energy_kJ_per_mol": 305.2, "entropy_at_298_K_J_per_mol_K": 484, "strongest_harmonic_infrared_bands_[cm⁻¹,km/mol]": [[445, 278], [2824, 52], [3001, 16], [3059, 26], [3111, 18]], "atoms_Å": "Sc 0.000 0.000 0.000; C -0.862 1.052 2.670; S 0.307 1.809 1.489; H -1.262 0.087 2.331; H -0.355 0.882 3.618; H -1.708 1.720 2.821; C -1.582 -2.693 -1.148; S -1.653 -1.690 0.373; H -0.777 -2.380 -1.811; H -2.534 -2.610 -1.671; H -1.420 -3.733 -0.870; C -0.506 0.614 -2.532; S 1.170 0.088 -2.052; H -0.493 1.638 -2.898; H -1.269 0.588 -1.718; H -0.912 -0.050 -3.292"}}], "notes_on_the_results": {"remarks": ["The dimer is bridged by 4 SMe."]}, "run_times": ["search over shapes, conformers and spins, with the learned potential OrbMol-v2, 2 runs (16 to 32 atoms): 103 to 422 s each on 4 vCPUs (AMD EPYC, Intel Xeon).", "PBE0-D3(BJ) relaxations and vibrations, in the DFT code (32 atoms): 2,011 s on 16 vCPUs (AMD EPYC).", "single points in four functionals, with PBE0's charges and bond orders, in the DFT code (32 atoms): 364 s on 16 vCPUs (AMD EPYC).", "PBE0-D3(BJ) relaxations and vibrations, in the DFT code (16 atoms): 471 s on 8 vCPUs (Intel Xeon).", "single points in four functionals, with PBE0's charges and bond orders, in the DFT code (16 atoms): 144 s on 8 vCPUs (AMD EPYC).", "CCSD(T) in a triple-zeta basis, and MP2 in a quadruple-zeta one, in the DFT code (32 atoms): 113 s on one H200.", "CCSD(T) in a triple-zeta basis, and MP2 in a quadruple-zeta one, in the DFT code (16 atoms): 308 s on 16 vCPUs (AMD EPYC)."]}